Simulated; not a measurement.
{"formula": "YbMgSn", "space_group": "P-62m", "property": "phonon-limited electrical resistivity", "method": {"name": "An attempt at harmonic phonons and their coupling to the electrons by linear response in PBEsol, with spin–orbit coupling, and then at the Boltzmann equation, whose result our own script scales to the converged plasma energy", "program": "dft", "known_error": "In our tests on 16 heavy metals it gave 0.6 to 1.3 times the measured resistivities, and typically 0.85 times, but no crystal in those tests has f electrons among its bands. Those runs had passed the checks that this one failed."}, "notes": ["The second relaxation has no spin–orbit coupling.", "It's in PBEsol since we don't run r²SCAN's linear response with spin–orbit coupling.", "The remaining notes are on the crystal's structure and ground state.", "r²SCAN binds trivalent Yb too weakly, by about 0.6 eV for each Yb atom beyond its usual error, and divalent YbCl₂ by 0.4, in our tests against measurement. It also puts Yb's filled 4f levels too high, which narrows the gap of a compound of divalent Yb or closes it."], "caution": "Some of these results are doubtful; see the notes after them.", "structure": {"cell": {"a": 7.587, "c": 4.664}, "sites": [["Yb", "3f", 0.4259, 0, 0], ["Mg", "3g", 0.754, 0, 0.5], ["Sn", "1a", 0, 0, 0], ["Sn", "2d", "1/3", "2/3", 0.5]], "relaxed_in": "r²SCAN", "starting_structure": "a calculated one from the Materials Project"}, "values": {"resistivity_300K_microohm_cm": null}, "ground_state": {"method": "r²SCAN", "program": "dft", "energy_above_hull_meV_per_atom": 0, "magnetic_order": "none"}, "notes_on_the_results": {"notes": ["No value is given. It is a semimetal or a poor metal, with a plasma energy of 1.0 eV in PBEsol, whose few carriers depend too much on the functional and the mesh.", "The run's numbers follow all the same. They may be far off.", "The DFT code relaxed the crystal again in PBEsol, where its volume is 2.8% smaller. Linear response gave its harmonic phonons and their coupling to the electrons, with spin–orbit coupling, on a mesh that stands for a supercell 14 Å wide. The electrons' smearing of 0.4 eV, with which the phonons were calculated, can hide a weak charge-density wave. For the sums over the Fermi surface, the phonons and their coupling were interpolated onto a much denser mesh.", "By the Boltzmann equation, phonons give a perfect crystal 38.0 μΩ cm at 300 K, as the inverse of its mean conductivity. It is 47.8 in the plane of a and b, and 27.0 along c.", "Carriers, in PBEsol: a plasma energy of 1.03 eV, 0.17 states per eV per atom at the Fermi level, and a root mean square speed of 0.25 × 10⁶ m/s. The plasma energy is a root mean square over directions. It is 1.00 in the plane of a and b, and 1.07 along c.", "Scattering: λ = 0.03, and λ_tr = 0.05 with each collision counted by how much it turns the current. Half of λ_tr comes from phonons under 10.3 meV. The lifetime, by Drude's formula, is 122 fs.", "In μΩ cm, the resistivity is 1207 λ_tr over the square of the plasma energy in eV, times 0.98 for how fully 300 K excites the phonons, and times 0.72 for the rest: the current favours the states that scatter least, and the bands change within kT of the Fermi level. With only the temperature and the phonons' excitation changed, as in Ziman's formula, it rises by 0.347% per K at 300 K, and falls to 7.66 μΩ cm at 77 K, where that formula errs high. Half of the resistivity at 77 K comes from phonons under 10.1 meV.", "The mean free path, weighted by the current, is 32.2 nm. A square wire 8 nm wide along c, the best of three directions at right angles, would have 81.5 μΩ cm, if its walls scatter every electron diffusely. Wires in other directions may differ: in our two tests on cubic metals, they gave up to 7% more in NiAl, and about twice as much in ReO₃.", "By Drude's formula, the resistivity is scaled from the plasma energy on the Fermi surface's mesh to the converged one. The mean free path isn't scaled, and its change with the mesh isn't given. With an eighth of the points on the mesh for the Fermi surface, the resistivity comes out 20% lower, and changes by up to 26% along single directions, and the wire's differs by 12%. The density of states on the mesh for the Fermi surface is 7% above the converged one, so λ is probably about as much too high. The figure that is given for the states at the Fermi level is the converged one, and not the mesh's. The phonons' own mesh wasn't refined. At q = (0, 0, 0.5) and q = (0.5, 0, 0.5) in the reciprocal axes of the cell that is given, where a distortion would double the primitive cell, the phonons are merely interpolated, so an instability there could be missed.", "PBEsol treats the f electrons of Yb as ordinary band electrons, which is wrong where they are nearly localised. Their repulsion, which is left out, makes them heavier and scatters the carriers, so the real resistivity may be several times higher.", "The remaining notes are on the crystal's structure and ground state.", "Learned potentials relaxed some other structures of this formula and put them higher, and DFT didn't calculate them, so one may still be lower.", "The ground state's bands, in r²SCAN, touch or overlap only slightly, and that functional can close a real gap.", "Spin–orbit coupling takes the ground state's density of states at the Fermi level from 0.16 to 2.01 per eV per atom. So large a change may come from a sharp peak, and is then unreliable."]}, "run_times": {"this_property": ["PBEsol single point, 2 runs (9 atoms): 5 s (45 k-points) and 19 s (539 k-points) on 4 vCPUs (AMD EPYC).", "PBEsol relaxation (9 atoms, 200 k-points, 5 steps): 14 s on 4 vCPUs (AMD EPYC).", "PBEsol+SOC DFPT electron–phonon coupling with its ground state, Boltzmann resistivity and Eliashberg equations (9 atoms, 96 k-points, 12-point q-mesh, 2,592-point fine k- and q-mesh): 64 min on 60 vCPUs (Intel Xeon).", "Together these used 64 vCPU-hours."]}}